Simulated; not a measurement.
{"formula": "Hf2SnN", "space_group": "P6_3/mmc", "property": "relaxed structure and formation energy", "method": {"name": "r²SCAN", "program": "dft", "known_error": "On compounds other than oxides and halides in our tests, it missed measured formation enthalpies by 0.06 eV per atom and volumes by 1.6% on average. Its competing phases and elements may have used any of our builds. Put on one zero, their energies agreed within 0.13 meV per atom in nine of ten, but about one magnetic run in fifty ended in another state."}, "notes": ["A learned potential took the relaxation's first steps, and DFT finished it. No distortion of lower symmetry was looked for, except any that an order of spins or orbitals brings, so the crystal may be unstable against one.", "The values with spin–orbit coupling rest on a further run, with no atom moved. All the others leave it out.", "The hull is built from a list of measured and predicted phases of these elements, in the same method. Most of those were relaxed by a learned potential and then loosely by DFT, which in a few left the potential's cell as it was.", "In our tests the cohesive energies of 22 transition metals missed by 0.4 eV per atom on average, and a compound carries its elements' errors in proportion.", "The states at the Fermi level are averaged over about 0.1 eV.", "The formation energy is relative to hcp Hf, grey Sn and N₂ molecules.", "Our list of phases has no other structure of this formula, so none was compared."], "structure": {"cell": {"a": 3.252, "c": 14.503}, "sites": [["Hf", "4f", "1/3", "2/3", 0.5861], ["Sn", "2c", "1/3", "2/3", 0.25], ["N", "2a", 0, 0, 0]], "relaxed_in": "r²SCAN", "before_relaxation": {"source": "a calculated one, made by putting other elements into a structure from the Materials Project or the Crystallography Open Database and relaxing it with the learned potential PET-OMat", "space_group": "P6_3/mmc", "cell": {"a": 3.288, "c": 14.354}, "sites": [["Hf", "4f", "1/3", "2/3", 0.5858], ["Sn", "2c", "1/3", "2/3", 0.25], ["N", "2a", 0, 0, 0]]}}, "values": {"formation_energy_eV_per_atom": -1.091, "energy_above_hull_meV_per_atom": 65, "cohesive_energy_eV_per_atom": 6.28, "band_gap_eV": 0.0, "states_at_fermi_level_per_eV_per_atom": 0.37, "unenhanced_sommerfeld_coefficient_mJ_per_K2_per_mol_of_atoms": 0.88, "density_g_per_cm3": 12.24, "volume_Å3_per_atom": 16.61, "magnetic_order": "none", "formation_energy_with_spin_orbit_eV_per_atom": -1.091, "band_gap_with_spin_orbit_eV": 0.0, "states_at_fermi_level_with_spin_orbit_per_eV_per_atom": 0.37, "dimensions_of_bonding": 3, "is_polar": false, "nearest_neighbours_Å": {"Hf–N": 2.26, "Hf–Sn": 3.03}, "neighbours": {"Hf": "3 N at 2.26 Å, 3 Sn at 3.03 Å and 9 Hf (3 at 3.13 and 6 at 3.25 Å)", "Sn": "6 Hf at 3.03 Å and 6 Sn at 3.25 Å [anticuboctahedron]", "N": "6 Hf at 2.26 Å [NHf₆ octahedron]"}, "lowest_mixture_of_other_formulas": [{"formula": "Hf5Sn3N", "space_group": "P6_3/mcm", "share_of_atoms": 0.45, "formation_energy_eV_per_atom": -0.777, "structure_is_by_analogy": true}, {"formula": "HfN", "space_group": "P6_3/mmc", "share_of_atoms": 0.4, "formation_energy_eV_per_atom": -1.918, "structure_is_from": "OQMD"}, {"formula": "HfSn2", "space_group": "P6_222", "share_of_atoms": 0.15, "formation_energy_eV_per_atom": -0.264, "structure_is_from": "the Materials Project"}], "energy_above_that_mixture_meV_per_atom": 65}, "notes_on_the_results": {"notes": ["Through its 3 N, Hf shares edges with 3 Hf, and corners with 9 Hf (Hf–N–Hf 92 to 180°). That count leaves out Sn.", "The HfN in the mixture lies 39 meV per atom below a measured form, which is in space group Fm-3m (COD 1539063).", "No lower state came from starting with parallel spins."]}, "run_times": {"relaxation_and_ground_state": ["r²SCAN single point, 4 runs (8 atoms): from 8 s (363 k-points, spin-polarised, light settings) to 15 s (98 k-points, spin-polarised) on 4 vCPUs (Intel Xeon), summing to 41 s.", "r²SCAN single point (8 atoms, 363 k-points, spin-polarised, light settings): 3 s on one H100 GPU.", "r²SCAN relaxation, 2 runs (8 atoms): 21 s (900 k-points, 5 steps) and 29 s (363 k-points, 6 steps) on 4 vCPUs.", "r²SCAN single point with band energies (8 atoms, 432 k-points, bands at 150 k-points): 34 s on 4 vCPUs (Intel Xeon Platinum 8375C).", "r²SCAN single point with density of states (8 atoms, 162 k-points, 1,296-point k-mesh for the density of states): 26 s on 4 vCPUs (Intel Xeon Platinum 8259CL).", "r²SCAN+SOC single point with density of states (8 atoms, 162 k-points, 1,296-point k-mesh for the density of states): 94 s on 4 vCPUs (Intel Xeon Platinum 8175M).", "Together these used 16 vCPU-minutes and 3 s of an H100."]}}